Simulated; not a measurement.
{"formula": "La2Pd3AuP4", "space_group": "P-4m2", "property": "Bader charges", "method": {"name": "r²SCAN, with Bader's analysis of the density", "program": "our DFT code", "known_error": "In our tests on over 100 crystals, our DFT code's and VASP's mean charges of an element differed by 0.01 e in the median, and by about 0.3 e at most, in perchlorates, where our DFT code's match a calculation with all the electrons."}, "notes": ["Sites are numbered by element in the order of the structure's list, and are given only where an element's atoms differ by 0.05 e or more.", "A Bader charge is not an oxidation state: in a salt it's usually smaller, and in an alloy it also counts how the atoms share the space.", "Our own script averages the atoms' charges, and gives any maximum of the density on a bond between two like atoms of a non-metal or metalloid to those atoms.", "Electrons between the atoms, as in an electride, count as an atom's unless the density has a maximum there.", "The values leave out spin–orbit coupling."], "values": {"mean_charges_e": {"La": 1.67, "Pd": -0.32, "Au": -0.4, "P": -0.5}, "charges_of_unlike_sites_e": {"Pd1": -0.26, "Pd2": -0.34, "P1": -0.44, "P2": -0.43, "P3": -0.56}, "mean_basin_volumes_Å3": {"La": 20.7, "Pd": 17.4, "Au": 20.3, "P": 17.7}}, "structure": {"cell": {"a": 4.38, "c": 9.618}, "sites": [["La", "2g", 0, 0.5, 0.2579], ["Pd", "1a", 0, 0, 0], ["Pd", "2g", 0, 0.5, 0.6093], ["Au", "1b", 0.5, 0.5, 0], ["P", "1c", 0.5, 0.5, 0.5], ["P", "1d", 0, 0, 0.5], ["P", "2g", 0, 0.5, 0.8612]], "relaxed_in": "r²SCAN", "starting_structure": "a calculated one from the Alexandria database"}, "ground_state": {"method": "r²SCAN", "program": "our DFT code", "energy_above_hull_meV_per_atom": 56, "magnetic_order": "none"}, "run_times": {"this_property": ["Our DFT code, r²SCAN single point with Bader charges (10 atoms, 486 k-points): 49 s on 4 vCPUs (Intel Xeon)."]}}